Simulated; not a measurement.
{"material": "a (111) superlattice of rock-salt MgO and ZnO, with 2 and 1 planes of cations in turn, stress-free", "wanted": "its permittivity, soft modes and gap, as a capacitor's dielectric", "series": ["a (111) superlattice of rock-salt MgO and another oxide, with 2 and 1 planes of cations in turn, stress-free: that oxide changes", "a (hkl) superlattice of rock-salt MgO and ZnO, with 2 and 1 planes of cations in turn, stress-free: the layers' plane changes", "a (111) superlattice of rock-salt MgO and ZnO, stress-free: the number of planes of each changes"], "method": "Plane-wave PAW DFT in VASP 6.6.1 (a patched build, r10), at 0 K and without spin, in a neutral periodic cell, Mg₈Zn₄O₁₂. It has a cutoff of 600 eV, mostly the GW potentials, a correction for Pulay stress, and 9 k-points, moved a quarter of a step off Γ. The learned potential PET-MAD searched for distortions from 34 shaken starts, and PBEsol relaxed its lowest minimum. Each functional relaxed the atoms and the lattice itself, and went on downhill wherever a vibration at Γ was unstable, alone or with a strain, whose stiffness was taken from the learned potential. So only distortions with this cell's period were tried. Force constants are by central differences: along all 69 directions in PBEsol, and along the soft and polar ones (5 in r²SCAN+rVV10 and 5 in the LDA) in the others, with PBEsol's between the rest. Optical permittivities and Born charges are by perturbation theory, which VASP doesn't have for meta-GGAs. So each permittivity that is labelled r²SCAN+rVV10 has that functional's structure and forces, but PBEsol's optical part and Born charges on that structure. For fields of 1 MV/cm, the atoms are relaxed at fixed strain under the field's forces on their zero-field Born charges, with the symmetry that the field leaves. Gaps are on a finer mesh through Γ. A hybrid's is for the r²SCAN+rVV10 structure, as PBEsol's gap there plus the hybrid's change from it on a coarse mesh. The dielectric-dependent hybrid is PBE0 with its share of exact exchange set to 1 over PBEsol's mean optical permittivity there. In r²SCAN+rVV10 the force on an atom of Zn has a numerical ripple as it crosses the real-space grid. That was measured by sliding the whole crystal rigidly, at one k-point, and taken off the force constants, though some of it remains in the structure and in the values in a field. ", "definitions": "Permittivities are relative and at fixed strain, for one domain with classical ions at 0 K, and have no part from moving walls, hopping defects or carriers. a, b and c are the conventional axes of the ideal rock-salt structure, as this cell deforms them. Where it shears them, values along a, b and c are along the three perpendicular directions that lie nearest to them. A mean is a third of the trace. A numerical range is for every force constant being 0.1 eV/Å² stiffer or softer, and a permittivity is given as over a value where a direction that carries a dipole is too flat to resolve. The permittivity between two fields is the change in electric displacement over the change in field, each applied to the relaxed cell. An axis's soft mode is the lowest transverse vibration that gives at least a tenth of the ions' permittivity along it, or else the one that gives most. Where several give about a tenth, a slight change in the forces can change which that is. A negative frequency is an imaginary one. A polar distortion is one that allows a polarisation which the ions on their ideal sites wouldn't, and may be only a dopant's off-centring. Shifts are from the nearest ideal sites, less the anions' mean shift. Their polarisation has no part from the electrons, and includes that of the atoms that move around a dopant or vacancy, which isn't ferroelectricity. Space groups hold within 0.012 Å, and coordinations are Hoppe's effective ones. A cell's framework is the bonds of the cations on Mg's sites, up to 1.3 times each one's mean length. The cell counts as its phase while it keeps most of the ideal framework's bonds, gains few others, and keeps roughly its shape, so it may be tilted, distorted, or rebuilt around a dopant.", "known_errors": ["Against measurements, where the first method is judged by marks that were set beforehand. In these checks alone, a cell with any polar distortion counts as having a 1/ε of 0, since none of the measured crystals is ferroelectric.", "1/ε of rock-salt oxides at room temperature, in r²SCAN+rVV10, PBEsol and the LDA: 4 values are off by a mean 20%, 32% and 29%, or with signs −18%, −32% and −27% (mark 20%). That passes.", "1/ε between undoped oxides or their axes, in r²SCAN+rVV10, PBEsol and the LDA: 20 changes are off by 23%, 24% and 26% of their mean size (mark 50%); the sign is right in 20, 20 and 20 of 20 (mark 80%). That passes. Scored again afterwards, with each polar cell's own permittivity: 20 changes are off by 24%, 26% and 26% of their mean size; the sign is right in 20, 19 and 20 of 20.", "The permittivity in a field has no check against measurements for such oxides.", "Undoped oxides' soft modes at room temperature, in r²SCAN+rVV10, PBEsol and the LDA: 11 values are off by a mean 17%, 27% and 15%, or with signs −14%, −27% and −9% (mark 15%). That misses.", "Undoped oxides' lattice constants at room temperature, in r²SCAN+rVV10, PBEsol and the LDA: 12 values are off by a mean 0.2%, 0.3% and 1.2%, or with signs −0.2%, −0.3% and −1.2% (mark 0.5%). That passes.", "Undoped oxides' optical permittivity, which for the first method is PBEsol's on its structure, in r²SCAN+rVV10, PBEsol and the LDA: 7 values are off by a mean 15%, 16% and 15%, or with signs 15%, 16% and 15% (mark 10%). That misses.", "Undoped oxides' gaps, mostly optical ones, in HSE06, the dielectric-dependent hybrid, r²SCAN+rVV10, PBEsol and the LDA: 18 values are off by a mean 8%, 6%, 29%, 42% and 40%, or with signs −2.6%, 3.0%, −29%, −42% and −40% (mark 10%); 11 changes are off by 38%, 20%, 38%, 48% and 43% of their mean size (mark 50%); the sign is right in 10, 11, 10, 9 and 10 of 11 (mark 80%). That passes.", "No superlattice has a check against measurements.", "Measured films of about Mg₁₃Be₃O₁₆ have a permittivity of 18 (Lee and others), nearly twice MgO's, which this method misses: r²SCAN+rVV10 gives about 9.6, against MgO's 9.5.", "A finer k-mesh moved a soft mode's force constant by up to 0.1 eV/Å² in rutile, anatase and SrTiO₃, which is about 3% of a permittivity of 100, and 30% of one of 1,000. Equivalent axes can differ by as much. Four cases were repeated whole on finer meshes, which moved their gaps by under 1%.", "In the first 63 repeats in Quantum ESPRESSO, with other potentials, PBEsol's 1/ε differed by a median 3%. Soft crystals differed more: KTaO₃'s permittivity was about 330 here and 2,500 there, and BaO's 109 and 75.", "The learned potential slightly favours polar forms. Of the first 135 cells that were searched again from another seed, two ended lower, by 1 and 4 meV per formula unit. "], "static_permittivity_normal_to_the_layers": {"r²SCAN+rVV10": 11.8, "PBEsol": 12.8, "LDA": 11.9}, "static_permittivity_along_a_b_c": {"r²SCAN+rVV10": [12.9, 12.9, 12.9], "PBEsol": [14.2, 14.2, 14.2], "LDA": [13.2, 13.2, 13.2]}, "mean_static_permittivity": {"r²SCAN+rVV10": 12.9, "PBEsol": 14.2, "LDA": 13.2}, "principal_static_permittivities": {"r²SCAN+rVV10": [11.8, 13.4, 13.4], "PBEsol": [12.8, 14.9, 14.9], "LDA": [11.9, 13.8, 13.8]}, "optical_permittivity_along_a_b_c": {"PBEsol on the r²SCAN+rVV10 structure": [3.7, 3.7, 3.7], "PBEsol": [3.73, 3.73, 3.73], "LDA": [3.63, 3.63, 3.63]}, "normal to the layers": {"static_permittivity's_numerical_range": {"r²SCAN+rVV10": [11.8, 11.9], "PBEsol": [12.7, 12.9], "LDA": [11.8, 12.0]}, "permittivity_between_fields_of_±1_MV_per_cm": {"r²SCAN+rVV10": 11.8, "PBEsol": 12.9, "LDA": 11.9}, "polarisation_gained_in_each_field_uC_per_cm2": {"r²SCAN+rVV10": [0.96, 0.96], "PBEsol": [1.05, 1.05], "LDA": [0.96, 0.96]}, "energy_stored_in_each_field_J_per_cm3": {"r²SCAN+rVV10": [0.48, 0.48], "PBEsol": [0.53, 0.53], "LDA": [0.48, 0.48]}}, "soft_mode_along_a_b_c_per_cm": {"r²SCAN+rVV10": [148, 148, 148], "PBEsol": [138, 138, 138], "LDA": [145, 145, 145]}, "its_share_of_the_ions'_permittivity": {"r²SCAN+rVV10": [0.17, 0.17, 0.17], "PBEsol": [0.19, 0.19, 0.19], "LDA": [0.19, 0.19, 0.19]}, "the_cell's_lowest_and_highest_optical_vibration_per_cm": {"PBEsol": [133, 614]}, "gap_eV": {"r²SCAN+rVV10": 3.92, "PBEsol": 3.07, "LDA": 3.38, "HSE06": 5.05, "dielectric-dependent hybrid": 6.0}, "dielectric-dependent_hybrid's_share_of_exact_exchange": 0.27, "space_group": {"r²SCAN+rVV10": "P-3m1", "PBEsol": "P-3m1", "LDA": "P-3m1"}, "a_b_c_A": {"r²SCAN+rVV10": [4.212, 4.212, 4.212], "PBEsol": [4.23, 4.23, 4.23], "LDA": [4.18, 4.18, 4.18]}, "angles_deg": {"r²SCAN+rVV10": [90.1, 90.1, 90.1], "PBEsol": [90.2, 90.2, 90.2], "LDA": [90.2, 90.2, 90.2]}, "volume_per_formula_unit_A3": {"r²SCAN+rVV10": 18.68, "PBEsol": 18.92, "LDA": 18.26}, "mean_polar_shift_of_Mg_along_a_b_c_A": {"r²SCAN+rVV10": [0.0, 0.0, 0.0], "PBEsol": [0.0, 0.0, 0.0], "LDA": [0.0, 0.0, 0.0]}, "what_explains_them_in_r²SCAN+rVV10": {"by_element": {"Mg": {"mean_bond_A": 2.094, "shortest_bond_A": 2.086, "coordination": 6.0, "largest_shift_A": 0.01, "mean_PBEsol_born_charge_along_a_b_c_e": [2.06, 2.06, 2.06]}, "Zn": {"mean_bond_A": 2.13, "shortest_bond_A": 2.13, "coordination": 6.0, "largest_shift_A": 0.0, "mean_PBEsol_born_charge_along_a_b_c_e": [2.16, 2.16, 2.16]}, "O": {"largest_shift_A": 0.04, "mean_PBEsol_born_charge_along_a_b_c_e": [-2.09, -2.09, -2.09]}}, "framework's_bonds": {"ideal": 72, "lost": 0, "new": 0}, "valence_edge": {"over_the_mean_potential_at_the_oxygen_cores_eV": 121.94, "elements'_shares": {"O": 0.8, "Zn": 0.19}}, "conduction_edge": {"over_the_mean_potential_at_the_oxygen_cores_eV": 125.86, "elements'_shares": {"O": 0.47, "Zn": 0.35, "Mg": 0.18}}}, "changes": {"from": "rock-salt MgO, stress-free", "1000 over the mean static permittivity": {"r²SCAN+rVV10": -28.2, "PBEsol": -28.6, "LDA": -30.3, "methods_agree_on_the_sign": "yes"}, "the gap, in eV": {"r²SCAN+rVV10": -1.83, "PBEsol": -1.58, "LDA": -1.66, "HSE06": -1.61, "dielectric-dependent hybrid": -2.11, "methods_agree_on_the_sign": "yes"}}, "r²SCAN+rVV10_structure": {"cell_A": [[4.215, 0.0, -4.215], [4.215, -4.215, 0.0], [-4.205, -4.205, -4.205]], "fractional_positions": {"Mg": "0.3333 0.8333 0.6677; 0.8333 0.3333 0.6677; 0.3333 0.3333 0.6677; 0.0000 0.5000 0.9990; 0.5000 0.0000 0.9990; 0.0000 0.0000 0.9990; 0.8333 0.8333 0.6677; 0.5000 0.5000 0.9990", "Zn": "0.1667 0.1667 0.3333; 0.1667 0.6667 0.3333; 0.6667 0.1667 0.3333; 0.6667 0.6667 0.3333", "O": "0.0000 0.0000 0.5057; 0.1667 0.1667 0.8333; 0.6667 0.6667 0.8333; 0.1667 0.6667 0.8333; 0.6667 0.1667 0.8333; 0.3333 0.3333 0.1609; 0.5000 0.5000 0.5057; 0.5000 0.0000 0.5057; 0.0000 0.5000 0.5057; 0.8333 0.8333 0.1609; 0.8333 0.3333 0.1609; 0.3333 0.8333 0.1609"}}, "run_times": ["a search with the learned potential PET-MAD, 3 runs (8 to 24 atoms): 26 to 43 s each on 16 vCPUs (AMD EPYC, Intel Xeon).", "PBEsol relaxation in VASP, 6 runs (8 to 24 atoms): 9 to 100 s each on 16 vCPUs (AMD EPYC, Intel Xeon).", "PBEsol forces on displaced atoms in VASP, 2 runs (16 to 24 atoms): 86 to 243 s each on 16 vCPUs (AMD EPYC, Intel Xeon).", "r²SCAN+rVV10 relaxation in VASP, 3 runs (8 to 24 atoms): 81 to 605 s each on 16 vCPUs (AMD EPYC, Intel Xeon).", "PBEsol permittivity and Born charges by perturbation theory in VASP, 3 runs (16 to 24 atoms): 111 to 235 s each on 16 vCPUs (AMD EPYC, Intel Xeon).", "r²SCAN+rVV10 forces on displaced atoms in VASP, 2 runs (16 to 24 atoms): 383 to 575 s each on 16 vCPUs (AMD EPYC, Intel Xeon).", "r²SCAN+rVV10 forces on a crystal that slides across the grid in VASP (24 atoms): 224 s on 16 vCPUs (AMD EPYC).", "r²SCAN+rVV10 relaxation under constant forces in VASP (24 atoms): 341 s on 16 vCPUs (Intel Xeon).", "r²SCAN+rVV10 levels on a fine mesh in VASP (24 atoms): 228 s on 16 vCPUs (AMD EPYC).", "PBEsol relaxation under constant forces in VASP (24 atoms): 70 s on 16 vCPUs (Intel Xeon).", "PBEsol levels on a fine mesh in VASP, 4 runs (8 to 24 atoms): 38 to 132 s each on 16 vCPUs (AMD EPYC, Intel Xeon).", "LDA relaxation in VASP, 3 runs (8 to 24 atoms): 22 to 141 s each on 16 vCPUs (AMD EPYC, Intel Xeon).", "LDA forces on displaced atoms in VASP, 2 runs (16 to 24 atoms): 42 to 145 s each on 16 vCPUs (AMD EPYC, Intel Xeon).", "LDA permittivity and Born charges by perturbation theory in VASP (24 atoms): 300 s on 16 vCPUs (Intel Xeon).", "LDA relaxation under constant forces in VASP (24 atoms): 112 s on 16 vCPUs (Intel Xeon).", "LDA levels on a fine mesh in VASP (24 atoms): 73 s on 16 vCPUs (Intel Xeon).", "HSE06 single point in VASP, 3 runs (8 to 24 atoms): 93 to 479 s each on 32 vCPUs (AMD EPYC, Intel Xeon).", "dielectric-dependent hybrid single point in VASP (24 atoms): 359 s on 32 vCPUs (AMD EPYC)."]}